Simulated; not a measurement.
{"material": "amorphous BaO on GaP", "family": "amorphous insulators on silicon, germanium and other cubic channels", "design": {"channel": "GaP", "host": "Ba", "guest": null, "share": 0.5, "nitrogen": 0}, "what": "one periodic stack of amorphous BaO and GaP(001), with two interfaces", "formula": "Ba51Ga48O63P40", "method": "A stack is periodic, with two abrupt interfaces on GaP(001), and has no native oxide, interlayer, hydrogen or fixed charge. Both of the channel's faces end in Ga. The insulator has just enough extra anions to take the electrons of the faces' cut bonds. The insulator was melted and quenched between the faces by the learned potential PET-MAD, with every mass set to 25 u, under restraints that keep the channel whole, its back bonds free of anions, the anions apart and the film unpolarised. Then r²SCAN relaxed it for up to about eight steps at one k-point, with the channel's inner planes held, and lined up the two sides by the potentials at their atoms. The insulator's edges are medians over 6 cells of the glass alone, which PET-MAD quenched and r²SCAN relaxed. They are from PBE0 with 1/ε∞ of exact exchange, in one snapshot of PET-MAD's zero-point and 300 K vibrations. The channel's edges are HSE06's at r²SCAN's lattice, with the valence edge raised as spin–orbit coupling raises r²SCAN's. The code is our DFT code, but for the channel's lattice and spin–orbit shift and the glass's ε∞, which are VASP's.", "check_against_measurements": {"summary": "This method failed its check, against internal photoemission from one group on 12 channels and photoemission from seven groups on silicon. Between channels, a change in the insulator's conduction edge over the channel's valence edge was 0.68 eV off (root mean square), where 0.5 was allowed and predicting no change gives 0.70. A change of insulator was 0.69 eV off for electrons, against 0.64, and 0.87 for holes, against 0.92. Without silica, both were about twice as far off as predicting no change. Against internal photoemission, the conduction edges of insulators other than silica lay 0.5 eV too low on silicon, on average, and 0.5 eV too high on germanium. Barriers for holes were 0.7 eV too high on average, and Al₂O₃'s and HfO₂'s on silicon 0.9 to 2.3 eV too high. Nine of the alloy channels weren't compared, SiGe among them. The channel's gap, which the barrier for electrons subtracts, is unchecked, as are the density, the permittivity and the bonds.", "properties": {}}, "caveats": ["The potential feels no long-range field, and it sets where the ions near the interface end up, and so the interface's dipole. Melting eight pairs again in r²SCAN moved their mean barriers by up to 0.7 eV, and the standard errors leave that out.", "A stack has a gap if r²SCAN gives it over 0.3 eV at its one k-point. The others are averaged in, and the mean is unsound if they are the majority.", "By our own rule, a cell is partly crystallised if its cations' strongest Bragg peak is over half a perfect crystal's. Glassy ones have 0.15 to 0.4 of it, and some lie between.", "The hybrid's gaps of these glasses can miss those of real films by about 2 eV either way. Silica's is 9.9 eV against a measured 8.9 (Afanas'ev and Stesmans, 2000)."], "this_stack": {"electron_barrier_ev": 0.185, "hole_barrier_ev": 1.274, "r2scan_gap_at_one_k_point_ev": 2.154}, "mean_of_all_stacks": {"electron_barrier_ev": 0.164, "hole_barrier_ev": 1.295, "percent_with_a_gap": 100.0}, "partly_crystallised": false, "strongest_bragg_peak_of_the_cations": 0.214, "mean_atom_of_the_channel_faces": {"bonds_to_insulator_anions": 1.875, "bonds_to_insulator_cations": 0.0, "bonds_along_the_face": 0.0, "share_with_under_four_bonds": 0.125}, "largest_force_left_ev_angstrom": 0.628, "quench_ps": 14.1, "structure_from_learned_potential": {"lattice_angstrom": [[10.9, 0.0, 0.0], [0.0, 10.9, 0.0], [0.0, 0.0, 38.993]], "sites_fractional": [["Ga", 0.9879, 0.9878, 0.3436], ["Ga", 0.2042, 0.2126, 0.3542], ["Ga", 0.9659, 0.4523, 0.3502], ["Ga", 0.2945, 0.7969, 0.3563], ["Ga", 0.5126, 0.0208, 0.3455], ["Ga", 0.7358, 0.2411, 0.3424], ["Ga", 0.5433, 0.55, 0.3533], ["Ga", 0.7672, 0.7694, 0.3449], ["P", 0.1222, 0.3664, 0.3172], ["P", 0.3652, 0.1332, 0.3162], ["P", 0.136, 0.8696, 0.3164], ["P", 0.3815, 0.6373, 0.3204], ["P", 0.6195, 0.3891, 0.315], ["P", 0.8692, 0.1199, 0.3106], ["P", 0.6283, 0.8828, 0.3125], ["P", 0.8801, 0.6183, 0.3156], ["Ga", 0.9999, 0.2489, 0.279], ["Ga", 0.251, 0.0011, 0.2799], ["Ga", 0.0053, 0.7462, 0.2807], ["Ga", 0.2514, 0.5016, 0.2823], ["Ga", 0.4954, 0.2551, 0.2807], ["Ga", 0.7486, 0.9991, 0.2766], ["Ga", 0.5011, 0.7521, 0.2799], ["Ga", 0.7513, 0.5023, 0.2792], ["P", 0.125, 0.125, 0.2446], ["P", 0.375, 0.375, 0.2446], ["P", 0.125, 0.625, 0.2446], ["P", 0.375, 0.875, 0.2446], ["P", 0.625, 0.125, 0.2446], ["P", 0.875, 0.375, 0.2446], ["P", 0.625, 0.625, 0.2446], ["P", 0.875, 0.875, 0.2446], ["Ga", 0.0, 0.0, 0.2097], ["Ga", 0.25, 0.25, 0.2097], ["Ga", 0.0, 0.5, 0.2097], ["Ga", 0.25, 0.75, 0.2097], ["Ga", 0.5, 0.0, 0.2097], ["Ga", 0.75, 0.25, 0.2097], ["Ga", 0.5, 0.5, 0.2097], ["Ga", 0.75, 0.75, 0.2097], ["P", 0.125, 0.375, 0.1747], ["P", 0.375, 0.125, 0.1747], ["P", 0.125, 0.875, 0.1747], ["P", 0.375, 0.625, 0.1747], ["P", 0.625, 0.375, 0.1747], ["P", 0.875, 0.125, 0.1747], ["P", 0.625, 0.875, 0.1747], ["P", 0.875, 0.625, 0.1747], ["Ga", 0.0, 0.25, 0.1398], ["Ga", 0.25, 0.0, 0.1398], ["Ga", 0.0, 0.75, 0.1398], ["Ga", 0.25, 0.5, 0.1398], ["Ga", 0.5, 0.25, 0.1398], ["Ga", 0.75, 0.0, 0.1398], ["Ga", 0.5, 0.75, 0.1398], ["Ga", 0.75, 0.5, 0.1398], ["P", 0.125, 0.125, 0.1048], ["P", 0.375, 0.375, 0.1048], ["P", 0.125, 0.625, 0.1048], ["P", 0.375, 0.875, 0.1048], ["P", 0.625, 0.125, 0.1048], ["P", 0.875, 0.375, 0.1048], ["P", 0.625, 0.625, 0.1048], ["P", 0.875, 0.875, 0.1048], ["Ga", 0.0014, 0.9988, 0.0695], ["Ga", 0.249, 0.2479, 0.0698], ["Ga", 0.0002, 0.5005, 0.0686], ["Ga", 0.2494, 0.7463, 0.0698], ["Ga", 0.4995, 0.0005, 0.0714], ["Ga", 0.7481, 0.2554, 0.0701], ["Ga", 0.5003, 0.4992, 0.0706], ["Ga", 0.7516, 0.752, 0.0699], ["P", 0.1332, 0.3778, 0.0319], ["P", 0.3727, 0.1174, 0.0362], ["P", 0.1329, 0.8761, 0.0333], ["P", 0.368, 0.6117, 0.0352], ["P", 0.6295, 0.3862, 0.0351], ["P", 0.8681, 0.1241, 0.0349], ["P", 0.6266, 0.8817, 0.0369], ["P", 0.8694, 0.625, 0.0319], ["Ga", 0.9981, 0.2501, 0.0043], ["Ga", 0.2921, 0.9712, 0.9972], ["Ga", 0.0016, 0.7502, 0.0017], ["Ga", 0.2879, 0.4647, 0.9935], ["Ga", 0.5011, 0.2497, 0.0066], ["Ga", 0.7126, 0.0294, 0.9992], ["Ga", 0.4986, 0.7462, 0.0082], ["Ga", 0.7184, 0.5347, 0.9945], ["O", 0.4137, 0.9164, 0.3732], ["Ba", 0.0041, 0.753, 0.8517], ["Ba", 0.7951, 0.0652, 0.4137], ["Ba", 0.2111, 0.3965, 0.8318], ["Ba", 0.0713, 0.4253, 0.9188], ["O", 0.5053, 0.4194, 0.701], ["O", 0.1593, 0.8751, 0.8795], ["Ba", 0.8461, 0.9638, 0.5926], ["O", 0.8542, 0.3293, 0.3679], ["O", 0.1171, 0.5793, 0.4602], ["Ba", 0.0581, 0.0935, 0.8527], ["O", 0.0812, 0.1002, 0.369], ["O", 0.6009, 0.6527, 0.9802], ["O", 0.4187, 0.5073, 0.8027], ["Ba", 0.263, 0.1741, 0.6909], ["O", 0.7094, 0.0519, 0.541], ["O", 0.9918, 0.8133, 0.5214], ["O", 0.0175, 0.3088, 0.4962], ["O", 0.2269, 0.0142, 0.9567], ["Ba", 0.0272, 0.2898, 0.4311], ["Ba", 0.9954, 0.7195, 0.4193], ["O", 0.2688, 0.9505, 0.4789], ["O", 0.656, 0.9424, 0.4479], ["O", 0.6, 0.1448, 0.9813], ["Ba", 0.7984, 0.2385, 0.5046], ["O", 0.8787, 0.8776, 0.3686], ["Ba", 0.5548, 0.2459, 0.5649], ["O", 0.7777, 0.9772, 0.9595], ["O", 0.7485, 0.4604, 0.9546], ["Ba", 0.6616, 0.1272, 0.8568], ["O", 0.6824, 0.8422, 0.7365], ["Ba", 0.4411, 0.9805, 0.5218], ["O", 0.895, 0.7379, 0.6176], ["O", 0.1596, 0.3435, 0.6547], ["Ba", 0.5903, 0.5125, 0.8429], ["O", 0.2112, 0.7188, 0.6442], ["Ba", 0.9946, 0.0039, 0.938], ["O", 0.5494, 0.6894, 0.6316], ["O", 0.8998, 0.6766, 0.6992], ["Ba", 0.7173, 0.533, 0.6037], ["O", 0.5094, 0.4877, 0.3956], ["O", 0.8674, 0.1074, 0.8865], ["O", 0.8159, 0.4084, 0.6498], ["Ba", 0.7481, 0.8455, 0.4998], ["O", 0.0743, 0.2247, 0.7973], ["Ba", 0.491, 0.2684, 0.4213], ["O", 0.6833, 0.4212, 0.5387], ["Ba", 0.5956, 0.5147, 0.4853], ["O", 0.2541, 0.2563, 0.3977], ["Ba", 0.7236, 0.8102, 0.6693], ["Ba", 0.2397, 0.7653, 0.9347], ["Ba", 0.3799, 0.3788, 0.7515], ["O", 0.0005, 0.0579, 0.448], ["O", 0.3422, 0.1907, 0.5446], ["O", 0.4944, 0.9926, 0.8893], ["Ba", 0.8627, 0.3599, 0.79], ["Ba", 0.739, 0.4794, 0.7083], ["O", 0.5068, 0.6769, 0.8886], ["Ba", 0.5278, 0.6955, 0.7646], ["Ba", 0.3862, 0.5134, 0.6507], ["O", 0.8036, 0.635, 0.4613], ["Ba", 0.228, 0.1797, 0.6018], ["O", 0.6583, 0.672, 0.3712], ["O", 0.6219, 0.1358, 0.3671], ["O", 0.0202, 0.8979, 0.7976], ["O", 0.3859, 0.1558, 0.7471], ["O", 0.1948, 0.2633, 0.8841], ["Ba", 0.2162, 0.0013, 0.418], ["Ba", 0.232, 0.9966, 0.7724], ["Ba", 0.592, 0.2258, 0.6589], ["Ba", 0.9349, 0.2202, 0.6671], ["O", 0.4387, 0.8863, 0.7904], ["O", 0.3493, 0.8496, 0.5687], ["O", 0.4056, 0.8513, 0.9805], ["Ba", 0.2653, 0.5088, 0.4098], ["Ba", 0.5129, 0.4953, 0.931], ["Ba", 0.0516, 0.8713, 0.6663], ["O", 0.7376, 0.1694, 0.7965], ["Ba", 0.9615, 0.5645, 0.5059], ["O", 0.0099, 0.5093, 0.3924], ["Ba", 0.6025, 0.8503, 0.9308], ["O", 0.0211, 0.7626, 0.9571], ["O", 0.8605, 0.2977, 0.7266], ["Ba", 0.3617, 0.1616, 0.9196], ["O", 0.7165, 0.2952, 0.4461], ["Ba", 0.5343, 0.7884, 0.4219], ["O", 0.0714, 0.0102, 0.611], ["O", 0.7685, 0.0441, 0.6506], ["Ba", 0.2414, 0.373, 0.5112], ["Ba", 0.021, 0.5554, 0.6539], ["O", 0.5872, 0.3266, 0.8869], ["O", 0.3906, 0.4211, 0.4641], ["Ba", 0.3916, 0.869, 0.6314], ["Ba", 0.8743, 0.7431, 0.7596], ["O", 0.0698, 0.5377, 0.8595], ["Ba", 0.1159, 0.7683, 0.578], ["O", 0.5263, 0.3869, 0.6139], ["O", 0.7316, 0.5733, 0.785], ["Ba", 0.4435, 0.6439, 0.563], ["O", 0.399, 0.3434, 0.9784], ["O", 0.2382, 0.7559, 0.3993], ["O", 0.1065, 0.0262, 0.7138], ["O", 0.986, 0.2426, 0.9593], ["Ba", 0.7541, 0.2411, 0.9354], ["Ba", 0.0792, 0.028, 0.5065], ["Ba", 0.2657, 0.7167, 0.4899], ["Ba", 0.7586, 0.4863, 0.4103], ["O", 0.2319, 0.584, 0.5443], ["O", 0.2491, 0.5314, 0.9524], ["Ba", 0.5843, 0.0434, 0.7602], ["Ba", 0.3865, 0.8376, 0.8536], ["O", 0.5168, 0.7267, 0.5036], ["Ba", 0.9343, 0.0858, 0.7591], ["O", 0.4015, 0.1055, 0.6428]]}, "structure_after_r2scan": {"lattice_angstrom": [[10.9, 0.0, 0.0], [0.0, 10.9, 0.0], [0.0, 0.0, 38.993]], "sites_fractional": [["Ga", 0.9875, 0.9862, 0.3439], ["Ga", 0.2039, 0.2126, 0.3535], ["Ga", 0.9653, 0.4536, 0.3505], ["Ga", 0.2939, 0.7934, 0.3556], ["Ga", 0.5125, 0.0181, 0.3455], ["Ga", 0.7359, 0.2399, 0.3427], ["Ga", 0.5427, 0.5478, 0.3532], ["Ga", 0.7668, 0.767, 0.3452], ["P", 0.121, 0.3669, 0.3169], ["P", 0.3654, 0.1321, 0.3159], ["P", 0.1357, 0.8689, 0.316], ["P", 0.3823, 0.6359, 0.3198], ["P", 0.6194, 0.3879, 0.3148], ["P", 0.8693, 0.119, 0.3106], ["P", 0.629, 0.8814, 0.3123], ["P", 0.8799, 0.6177, 0.3152], ["Ga", 0.9995, 0.2487, 0.2791], ["Ga", 0.2505, 0.0006, 0.2799], ["Ga", 0.0049, 0.7459, 0.2807], ["Ga", 0.2513, 0.5013, 0.2825], ["Ga", 0.4953, 0.2546, 0.2807], ["Ga", 0.7485, 0.9988, 0.2765], ["Ga", 0.5009, 0.7515, 0.2799], ["Ga", 0.7509, 0.5017, 0.2792], ["P", 0.125, 0.125, 0.2446], ["P", 0.375, 0.375, 0.2446], ["P", 0.125, 0.625, 0.2446], ["P", 0.375, 0.875, 0.2446], ["P", 0.625, 0.125, 0.2446], ["P", 0.875, 0.375, 0.2446], ["P", 0.625, 0.625, 0.2446], ["P", 0.875, 0.875, 0.2446], ["Ga", 0.0, 0.0, 0.2097], ["Ga", 0.25, 0.25, 0.2097], ["Ga", 0.0, 0.5, 0.2097], ["Ga", 0.25, 0.75, 0.2097], ["Ga", 0.5, 0.0, 0.2097], ["Ga", 0.75, 0.25, 0.2097], ["Ga", 0.5, 0.5, 0.2097], ["Ga", 0.75, 0.75, 0.2097], ["P", 0.125, 0.375, 0.1747], ["P", 0.375, 0.125, 0.1747], ["P", 0.125, 0.875, 0.1747], ["P", 0.375, 0.625, 0.1747], ["P", 0.625, 0.375, 0.1747], ["P", 0.875, 0.125, 0.1747], ["P", 0.625, 0.875, 0.1747], ["P", 0.875, 0.625, 0.1747], ["Ga", 0.0, 0.25, 0.1398], ["Ga", 0.25, 0.0, 0.1398], ["Ga", 0.0, 0.75, 0.1398], ["Ga", 0.25, 0.5, 0.1398], ["Ga", 0.5, 0.25, 0.1398], ["Ga", 0.75, 0.0, 0.1398], ["Ga", 0.5, 0.75, 0.1398], ["Ga", 0.75, 0.5, 0.1398], ["P", 0.125, 0.125, 0.1048], ["P", 0.375, 0.375, 0.1048], ["P", 0.125, 0.625, 0.1048], ["P", 0.375, 0.875, 0.1048], ["P", 0.625, 0.125, 0.1048], ["P", 0.875, 0.375, 0.1048], ["P", 0.625, 0.625, 0.1048], ["P", 0.875, 0.875, 0.1048], ["Ga", 0.0014, 0.9988, 0.0692], ["Ga", 0.2491, 0.2475, 0.0695], ["Ga", 0.0002, 0.5007, 0.0683], ["Ga", 0.2489, 0.7465, 0.0696], ["Ga", 0.4995, 0.0003, 0.0712], ["Ga", 0.7483, 0.2553, 0.0699], ["Ga", 0.5009, 0.4987, 0.0705], ["Ga", 0.7516, 0.7521, 0.0696], ["P", 0.1327, 0.3774, 0.0319], ["P", 0.3728, 0.1172, 0.0358], ["P", 0.1329, 0.8766, 0.033], ["P", 0.3685, 0.6116, 0.0355], ["P", 0.6301, 0.3863, 0.0347], ["P", 0.8678, 0.1236, 0.0347], ["P", 0.6262, 0.8815, 0.0366], ["P", 0.87, 0.6255, 0.0316], ["Ga", 0.9974, 0.2501, 0.0035], ["Ga", 0.2911, 0.9712, 0.9964], ["Ga", 0.0015, 0.7513, 0.0008], ["Ga", 0.288, 0.4651, 0.9937], ["Ga", 0.5013, 0.2494, 0.0059], ["Ga", 0.7134, 0.0292, 0.9987], ["Ga", 0.4978, 0.746, 0.0076], ["Ga", 0.7197, 0.5358, 0.9938], ["O", 0.4133, 0.9125, 0.3723], ["Ba", 0.9961, 0.7667, 0.8526], ["Ba", 0.7884, 0.0545, 0.4138], ["Ba", 0.1928, 0.4126, 0.8303], ["Ba", 0.0682, 0.4371, 0.9204], ["O", 0.4989, 0.4502, 0.7094], ["O", 0.157, 0.8885, 0.8782], ["Ba", 0.837, 0.9602, 0.5914], ["O", 0.854, 0.3296, 0.3675], ["O", 0.1205, 0.573, 0.4603], ["Ba", 0.0575, 0.1064, 0.8522], ["O", 0.0808, 0.1011, 0.3681], ["O", 0.6011, 0.653, 0.9799], ["O", 0.4074, 0.4935, 0.8059], ["Ba", 0.2345, 0.1722, 0.6925], ["O", 0.7041, 0.0403, 0.5378], ["O", 0.007, 0.7986, 0.5166], ["O", 0.0189, 0.2896, 0.495], ["O", 0.2264, 0.0159, 0.956], ["Ba", 0.0219, 0.2793, 0.429], ["Ba", 0.9947, 0.719, 0.4218], ["O", 0.2711, 0.9552, 0.4771], ["O", 0.6522, 0.9251, 0.4465], ["O", 0.6004, 0.144, 0.9808], ["Ba", 0.792, 0.2309, 0.5048], ["O", 0.879, 0.8751, 0.3683], ["Ba", 0.5566, 0.2279, 0.571], ["O", 0.7772, 0.9754, 0.959], ["O", 0.7512, 0.4616, 0.9541], ["Ba", 0.6532, 0.1281, 0.8564], ["O", 0.6707, 0.8113, 0.7312], ["Ba", 0.4418, 0.9798, 0.5207], ["O", 0.9007, 0.7435, 0.6154], ["O", 0.1805, 0.3534, 0.6519], ["Ba", 0.5838, 0.5158, 0.8445], ["O", 0.2177, 0.7172, 0.6417], ["Ba", 0.9933, 0.0053, 0.937], ["O", 0.5521, 0.6813, 0.6274], ["O", 0.9027, 0.6618, 0.6971], ["Ba", 0.713, 0.5152, 0.6022], ["O", 0.5076, 0.4876, 0.3956], ["O", 0.8637, 0.1045, 0.8851], ["O", 0.8365, 0.402, 0.6452], ["Ba", 0.744, 0.8313, 0.4984], ["O", 0.0395, 0.2299, 0.7966], ["Ba", 0.489, 0.2637, 0.4203], ["O", 0.6736, 0.4044, 0.5407], ["Ba", 0.5909, 0.5043, 0.4869], ["O", 0.2525, 0.2554, 0.397], ["Ba", 0.7215, 0.794, 0.6658], ["Ba", 0.2382, 0.7676, 0.9327], ["Ba", 0.4411, 0.3353, 0.7604], ["O", 0.9991, 0.043, 0.4449], ["O", 0.3492, 0.189, 0.546], ["O", 0.4879, 0.996, 0.8878], ["Ba", 0.829, 0.3458, 0.7848], ["Ba", 0.739, 0.4715, 0.7013], ["O", 0.5041, 0.6812, 0.889], ["Ba", 0.5127, 0.6583, 0.7593], ["Ba", 0.3851, 0.5071, 0.6538], ["O", 0.8031, 0.6228, 0.4625], ["Ba", 0.2193, 0.1861, 0.6029], ["O", 0.6578, 0.6692, 0.371], ["O", 0.6218, 0.1337, 0.3666], ["O", 0.0081, 0.8837, 0.7944], ["O", 0.38, 0.1243, 0.7405], ["O", 0.1876, 0.2752, 0.8829], ["Ba", 0.2192, 0.9979, 0.4162], ["Ba", 0.2181, 0.9605, 0.7682], ["Ba", 0.568, 0.1989, 0.6652], ["Ba", 0.913, 0.1925, 0.6632], ["O", 0.4194, 0.8573, 0.7869], ["O", 0.3406, 0.8447, 0.5663], ["O", 0.4033, 0.85, 0.98], ["Ba", 0.2616, 0.5048, 0.4102], ["Ba", 0.5103, 0.4977, 0.9318], ["Ba", 0.0482, 0.8583, 0.6647], ["O", 0.6938, 0.162, 0.7932], ["Ba", 0.968, 0.5531, 0.5057], ["O", 0.007, 0.5091, 0.3927], ["Ba", 0.5959, 0.8569, 0.9308], ["O", 0.0206, 0.762, 0.9563], ["O", 0.8258, 0.2737, 0.7218], ["Ba", 0.3542, 0.1658, 0.9181], ["O", 0.717, 0.2864, 0.4453], ["Ba", 0.5219, 0.7746, 0.4219], ["O", 0.0422, 0.0346, 0.6173], ["O", 0.7324, 0.0386, 0.6461], ["Ba", 0.2439, 0.3634, 0.5107], ["Ba", 0.03, 0.54, 0.6513], ["O", 0.5866, 0.3294, 0.8874], ["O", 0.3926, 0.4094, 0.4635], ["Ba", 0.3933, 0.8653, 0.6298], ["Ba", 0.8618, 0.7249, 0.7577], ["O", 0.0748, 0.5608, 0.8638], ["Ba", 0.1131, 0.7567, 0.5769], ["O", 0.5356, 0.3689, 0.621], ["O", 0.7132, 0.5565, 0.7827], ["Ba", 0.4379, 0.6409, 0.5636], ["O", 0.3981, 0.3436, 0.9782], ["O", 0.2387, 0.7526, 0.3987], ["O", 0.0796, 0.0161, 0.7134], ["O", 0.9854, 0.2437, 0.9587], ["Ba", 0.7522, 0.2416, 0.9345], ["Ba", 0.075, 0.0254, 0.5037], ["Ba", 0.2567, 0.7208, 0.4917], ["Ba", 0.7566, 0.4833, 0.411], ["O", 0.2231, 0.5752, 0.544], ["O", 0.2509, 0.5358, 0.9531], ["Ba", 0.5694, 0.0038, 0.758], ["Ba", 0.3807, 0.8341, 0.8523], ["O", 0.514, 0.719, 0.5031], ["Ba", 0.9195, 0.0751, 0.7596], ["O", 0.3785, 0.0968, 0.6444]]}, "definitions": "The barrier for holes is the channel's valence edge less the insulator's, and that for electrons is the insulator's conduction edge less the channel's. By our own rule, the glass's valence edge passes over one filled level for every 20 anions, which in oxides usually puts it 0.2 to 0.7 eV under the highest, and with nitrogen can put it further. Its conduction edge passes over up to as many empty levels that are spread over fewer than ten atoms.", "run_times": ["r²SCAN and HSE06 on the channel's crystal in our DFT code (8 atoms): 15 s on 16 vCPUs (AMD EPYC).", "melt, quench and vibrations of the glass with PET-MAD, 6 runs (88 atoms): 935 to 1,506 s each on 4 vCPUs (AMD EPYC).", "r²SCAN relaxation of the glass in our DFT code, 6 runs (88 atoms): 201 to 2,735 s each on 16 vCPUs (AMD EPYC, Intel Xeon).", "levels of the glass in our DFT code, once with HSE06 and twice with dielectric-dependent PBE0, 6 runs (88 atoms): 299 to 526 s each on 16 vCPUs (AMD EPYC, Intel Xeon).", "melt and quench of the insulator on the channel with PET-MAD, 10 runs (202 atoms): 414 to 1,475 s each on 16 vCPUs (AMD EPYC, Intel Xeon).", "r²SCAN relaxation of the stack in our DFT code, 10 runs (202 atoms): 231 to 744 s each on 16 vCPUs (AMD EPYC, Intel Xeon)."]}